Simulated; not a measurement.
{"formula": "Ca2MgNiGa6", "space_group": "P-3m1", "property": "optical response and colour of a metal", "method": {"name": "r²SCAN", "program": "dft", "known_error": "In our tests on 21 metals, its reflectance near 633 nm missed the measured one by 4 percentage points in the median, but by 19 to 28 in copper, TiN and AuAl₂, and in an earlier test by 38 in VN."}, "notes": ["The spectrum is that of independent particles, without local fields or spin–orbit coupling. The free electrons' damping isn't calculated, but taken as 0.1 eV. The transitions between bands are smeared by 0.1 eV, and their lifetimes, which would smooth peaks and dips, are left out.", "A reflectance is a flat surface's at normal incidence, and the colour is that of its mirror reflection in daylight. They and ε are means over polarisations. The film is free-standing and has that mean ε, and the sunlight is AM1.5G. The sphere is far smaller than the wavelength, and a value for a range is a mean over photon energy. The dip is the lowest clear local minimum from 390 to 750 nm, and its place is only rough.", "The lowest plasmon is taken as the first energy at which ε₁ rises through zero with an ε₂ under 2, or under 5 if that zero is sharp. The strongest peak of energy loss can lie far higher. Over 8 eV ε₁ often grazes zero, so the plasmon can be many eV wide, and another zero could have counted. Its energy hasn't been tested against measurement."], "structure": {"cell": {"a": 6.275, "c": 5.769}, "sites": [["Ca", "2d", "1/3", "2/3", 0.1578], ["Mg", "1a", 0, 0, 0], ["Ni", "1b", 0, 0, 0.5], ["Ga", "6i", 0.1961, 0.8039, 0.6726]], "relaxed_in": "r²SCAN", "starting_structure": "a calculated one from the Alexandria database"}, "values": {"unscreened_plasma_energy_of_free_electrons_eV": 4.75, "least_unscreened_plasma_energy_over_polarisations_eV": 4.04, "polarisation_of_plasmon_and_onset": "across c", "lowest_plasmon_eV": 13.04, "interband_onset_eV": null, "reflectance_percent": {"450 nm": 54, "550 nm": 52, "633 nm": 53, "650 nm": 55}, "permittivity_at_633_nm": {"ε1": -2.3, "ε2": 15}, "dip_in_reflectance": {"wavelength_nm": 600, "reflectance_percent": 51}, "interband_ε2": {"0.5 eV": 58, "0.75 eV": 47, "1 eV": 39, "1.25 eV": 33, "1.5 eV": 23, "2 eV": 15, "3 eV": 18, "5 eV": 5.2}, "plasmonic_quality_−ε1/ε2_at_633_nm": 0.15, "colour_CIELAB": {"L*": 77, "a*": 1, "b*": -3, "C*": 3}, "sunlight_absorbed_by_an_opaque_piece_percent": 37, "daylight_through_a_10_nm_film_percent": 24, "width_of_hyperbolic_range_eV": 0.0, "absorption_of_a_small_sphere_in_water_um2_per_um3": {"400 to 700 nm": 14, "700 to 1350 nm": 5.2}, "mean_interband_ε2_from_800_to_2500_nm": 39}, "ground_state": {"method": "r²SCAN", "program": "dft", "energy_above_hull_meV_per_atom": 91, "magnetic_order": "none"}, "notes_on_the_results": {"notes": ["The free electrons' plasma energy is 4.75 eV (5.1 across c and 4.0 along c). The plasmon is given for light polarised across c, where the crystal conducts best. That polarisation's ε₁ first rises through zero at 2.00 eV, but with an ε₂ of 18 that is too damped to count as a plasmon. The lowest zero that is sharp, or has little loss, is the plasmon at 13.04 eV.", "For light polarised across c, the ε₂ of the transitions between bands is already over 1 at 0.3 eV, the lowest energy that is looked at, so no onset is given. A clear window, in which it stays under 1 just above the plasmon, is looked for only where the plasmon lies under 5 eV.", "The absorption of a small sphere of it in water has no strong, clear peak between 0.5 and 5 eV, but rises to 99 μm² per μm³ by 5 eV. The sphere's plasmon needs ε₁ near −3.5 and a small ε₂.", "From 2.01 eV to 3.13 eV, ε₁ is negative for one polarisation and positive for another. But to count as hyperbolic it has to be larger in size than ε₂ in both, and no such range is 0.05 eV wide. Within that stretch it comes nearest at 2.60 eV, where ε is −6.5 + 20i across c and 3.9 + 12i along c."]}, "run_times": {"this_property": ["r²SCAN single point with independent-particle optics (10 atoms, 384 k-points, 136 bands, k·p interpolation between the k-points): 1.7 min on 4 vCPUs (AMD EPYC)."]}}